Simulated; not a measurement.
{"material": "amorphous Y₂O₃", "defect": "C in place of O", "method": "These results are calculated by density functional theory, in the hybrid HSE06 unless a key names another functional. The film is modelled by 6 periodic cells, with no surface, which were chosen from 12 for a low energy and a wide gap. First the learned potential PET-MAD-S 1.6 quenched them from the melt at about 600 K/ps, with springs to keep hot anions from pairing. r²SCAN then aged each by keeping whichever of over 100 local disturbances lowered it, and r²SCAN+rVV10 relaxed it to zero stress. Plain r²SCAN then relaxed its atoms once more. Each site is a random O atom of a cell. The film only relaxes about the defect, and isn't melted or annealed with it, so an impurity that was there during growth may be bonded otherwise. Our plane-wave PAW DFT code relaxed each charge at fixed volume and spin, first in r²SCAN (500 eV) from distorted starts and from the neighbouring charges' structures, and then in HSE06 (450 eV) from the best of those, at the k-point (¼, ¼, ¼), with Γ too for the band edges. Spin–orbit coupling and zero-point motion are left out. Charged cells have Kumagai and Oba's correction, and vertical levels that of Gake et al., both in our own code, with the film's dielectric constants from perturbation theory in r²SCAN, at Γ in one to three of its cells.", "known_error": "In our tests, mostly on vacancies, H and main-group guests in oxides and nitrides, a site's thermodynamic level in HSE06 moved by 0.05 eV in VASP at the same structures (root mean square), by 0.2 in a cell four times as large, and by 0.2 with 60% more starts, which moved a mean of six sites by 0.1. Most hardly moved, and a few by 1 eV or more. Those starts moved HSE06's vertical levels by 0.4 eV, and formation energies in both HSE06 and r²SCAN by 0.2, apart from two sites in Si₃N₄. Where we compared them, HSE06's gaps of such cells lay from about 1.5 eV under measured ones (SiO₂ and AlN) to about 1 over (Nb₂O₅), so whether a level near an edge is in a real film's gap isn't settled.", "check_against_measurements": "In HSE06, eleven vertical levels in amorphous oxides were 0.9 eV from measured absorption, photoemission and detrapping energies (root mean square), which misses our bar of 0.6, though an absorption also has the attraction that these leave out. The error in a change was 1.2 eV, against 2.1 for predicting none. HSE06's thermodynamic levels in two silicate glasses failed against redox potentials in melts: under 80% of pairs were in order, and changes were worse than predicting none. A melt compensates each charge and these cells don't, and the errors follow the defect's charge, by about 1 eV for each unit.", "definitions": "A level is the Fermi level at which two relaxed charges are equal in energy, whatever barrier lies between them. A vertical level keeps the atoms of its first charge, and has no attraction between electron and hole. Each method's edges are its own highest filled and lowest empty levels of the same cell with nothing added. They can be tail states, and they and the film's own traps can lie on the miscoordinated atoms that a fast quench leaves. U is the level at which a charge gains an electron less that at which it loses one. It is given only at sites where every carrier is on or beside the defect, so its mean needn't be the difference of the mean levels. A carrier counts as spread if under about half of it lies in a sphere of 15 atoms' volume. So small a cell can't hold a shallow, hydrogen-like state. A state with no unpaired electron is spin-restricted. Each method has its own state of each charge, which is the lowest that it found, except that one with a spread carrier has to be 0.7 eV lower to count, and one with a carrier trapped elsewhere 0.5 eV. Charges that weren't tried can be lower, as the film itself can trap further carriers. A bond is any contact within 0.45 Å of the covalent radii's sum that no third atom bridges at over 80°. Formation energies have the Fermi level at the method's own valence edge, and exchange atoms with graphite and O₂ molecules. They leave out what the glass itself gained, where undoing the defect shows a gain.", "charges_tried": ["+2", "+1", "0", "−1", "−2"], "sites": 6, "levels": [{"charges": "+2/+1", "above_valence_edge_in_hse06_ev": {"mean": 2.94, "standard_deviation": 0.34, "sites": 6}, "below_conduction_edge_in_hse06_ev": {"mean": 2.25, "standard_deviation": 0.22, "sites": 6}, "above_valence_edge_by_site_in_hse06_ev": [3.37, 3.0, 3.32, 2.64, 2.71, 2.63], "above_valence_edge_in_r2scan_ev": {"mean": 2.09, "standard_deviation": 0.34, "sites": 6}}, {"charges": "+1/0", "above_valence_edge_in_hse06_ev": {"mean": 3.45, "standard_deviation": 0.42, "sites": 6}, "below_conduction_edge_in_hse06_ev": {"mean": 1.75, "standard_deviation": 0.33, "sites": 6}, "above_valence_edge_by_site_in_hse06_ev": [4.13, 3.4, 3.28, 3.73, 3.14, 3.0], "above_valence_edge_in_r2scan_ev": {"mean": 2.66, "standard_deviation": 0.35, "sites": 6}}, {"charges": "0/−1", "above_valence_edge_in_hse06_ev": {"mean": 3.5, "standard_deviation": 0.22, "sites": 6}, "below_conduction_edge_in_hse06_ev": {"mean": 1.7, "standard_deviation": 0.3, "sites": 6}, "above_valence_edge_by_site_in_hse06_ev": [3.26, 3.74, 3.56, 3.36, 3.76, 3.32], "above_valence_edge_in_r2scan_ev": {"mean": 2.6, "standard_deviation": 0.14, "sites": 6}, "notes_on_hse06": ["At 1 of the 6 sites neither charge is the lowest anywhere in the gap."]}, {"charges": "−1/−2", "above_valence_edge_in_hse06_ev": {"mean": 3.62, "standard_deviation": 0.21, "sites": 6}, "below_conduction_edge_in_hse06_ev": {"mean": 1.57, "standard_deviation": 0.21, "sites": 6}, "above_valence_edge_by_site_in_hse06_ev": [3.84, 3.51, 3.77, 3.28, 3.78, 3.56], "above_valence_edge_in_r2scan_ev": {"mean": 2.9, "standard_deviation": 0.21, "sites": 6}}, {"charges": "+2/0", "above_valence_edge_in_hse06_ev": {"mean": 3.2, "standard_deviation": 0.33, "sites": 6}, "below_conduction_edge_in_hse06_ev": {"mean": 2.0, "standard_deviation": 0.21, "sites": 6}, "above_valence_edge_by_site_in_hse06_ev": [3.75, 3.2, 3.3, 3.19, 2.92, 2.82], "above_valence_edge_in_r2scan_ev": {"mean": 2.38, "standard_deviation": 0.29, "sites": 6}}, {"charges": "+1/−1", "above_valence_edge_in_hse06_ev": {"mean": 3.47, "standard_deviation": 0.18, "sites": 6}, "below_conduction_edge_in_hse06_ev": {"mean": 1.72, "standard_deviation": 0.15, "sites": 6}, "above_valence_edge_by_site_in_hse06_ev": [3.69, 3.57, 3.42, 3.54, 3.45, 3.16], "above_valence_edge_in_r2scan_ev": {"mean": 2.63, "standard_deviation": 0.2, "sites": 6}}, {"charges": "0/−2", "above_valence_edge_in_hse06_ev": {"mean": 3.56, "standard_deviation": 0.16, "sites": 6}, "below_conduction_edge_in_hse06_ev": {"mean": 1.64, "standard_deviation": 0.22, "sites": 6}, "above_valence_edge_by_site_in_hse06_ev": [3.55, 3.63, 3.66, 3.32, 3.77, 3.44], "above_valence_edge_in_r2scan_ev": {"mean": 2.75, "standard_deviation": 0.14, "sites": 6}}, {"charges": "+1/−2", "above_valence_edge_in_hse06_ev": {"mean": 3.52, "standard_deviation": 0.15, "sites": 6}, "below_conduction_edge_in_hse06_ev": {"mean": 1.67, "standard_deviation": 0.12, "sites": 6}, "above_valence_edge_by_site_in_hse06_ev": [3.74, 3.55, 3.54, 3.46, 3.56, 3.29], "above_valence_edge_in_r2scan_ev": {"mean": 2.72, "standard_deviation": 0.15, "sites": 6}}], "vertical_levels": [{"from_charge": "+2", "to_charge": "+1", "above_valence_edge_in_hse06_ev": {"mean": 4.07, "standard_deviation": 0.36, "sites": 4}, "below_conduction_edge_in_hse06_ev": {"mean": 1.13, "standard_deviation": 0.22, "sites": 4}, "above_valence_edge_by_site_in_hse06_ev": [4.55, 4.14, null, 3.76, 3.82, null], "notes_on_hse06": ["At 2 of the 6 sites there is no value, as a carrier lay away from the defect, the orbital nearest the gap wasn't the defect's, the changed state wasn't found on it, or a calculation failed. The mean leaves such sites out."]}, {"from_charge": "+1", "to_charge": "+2", "above_valence_edge_in_hse06_ev": {"mean": 1.63, "standard_deviation": 0.32, "sites": 6}, "below_conduction_edge_in_hse06_ev": {"mean": 3.57, "standard_deviation": 0.3, "sites": 6}, "above_valence_edge_by_site_in_hse06_ev": [2.14, 1.83, 1.19, 1.5, 1.59, 1.54]}, {"from_charge": "+1", "to_charge": "0", "above_valence_edge_in_hse06_ev": {"mean": 4.59, "standard_deviation": 0.37, "sites": 6}, "below_conduction_edge_in_hse06_ev": {"mean": 0.61, "standard_deviation": 0.28, "sites": 6}, "above_valence_edge_by_site_in_hse06_ev": [5.28, 4.54, 4.33, 4.69, 4.29, 4.4]}, {"from_charge": "0", "to_charge": "+1", "above_valence_edge_in_hse06_ev": {"mean": 2.06, "standard_deviation": 0.38, "sites": 6}, "below_conduction_edge_in_hse06_ev": {"mean": 3.14, "standard_deviation": 0.4, "sites": 6}, "above_valence_edge_by_site_in_hse06_ev": [1.81, 2.15, 2.17, 2.68, 1.95, 1.58]}, {"from_charge": "0", "to_charge": "−1", "above_valence_edge_in_hse06_ev": {"mean": 4.81, "sites": 1}, "below_conduction_edge_in_hse06_ev": {"mean": 0.6, "sites": 1}, "above_valence_edge_by_site_in_hse06_ev": [4.81, null, null, null, null, null], "notes_on_hse06": ["At 5 of the 6 sites there is no value, as a carrier lay away from the defect, the orbital nearest the gap wasn't the defect's, the changed state wasn't found on it, or a calculation failed. The mean leaves such sites out."]}, {"from_charge": "−1", "to_charge": "0", "above_valence_edge_in_hse06_ev": {"mean": 1.94, "standard_deviation": 0.26, "sites": 6}, "below_conduction_edge_in_hse06_ev": {"mean": 3.26, "standard_deviation": 0.27, "sites": 6}, "above_valence_edge_by_site_in_hse06_ev": [2.23, 1.85, 1.95, 1.49, 2.13, 1.98]}, {"from_charge": "−1", "to_charge": "−2", "above_valence_edge_in_hse06_ev": {"mean": 4.52, "standard_deviation": 0.3, "sites": 6}, "below_conduction_edge_in_hse06_ev": {"mean": 0.68, "standard_deviation": 0.31, "sites": 6}, "above_valence_edge_by_site_in_hse06_ev": [4.78, 4.38, 4.64, 4.05, 4.85, 4.42]}, {"from_charge": "−2", "to_charge": "−1", "above_valence_edge_in_hse06_ev": {"mean": 2.68, "standard_deviation": 0.22, "sites": 6}, "below_conduction_edge_in_hse06_ev": {"mean": 2.52, "standard_deviation": 0.21, "sites": 6}, "above_valence_edge_by_site_in_hse06_ev": [2.88, 2.61, 2.87, 2.28, 2.76, 2.66]}], "u_by_charge_in_hse06_ev": {"+1": {"mean": 0.5, "standard_deviation": 0.39, "sites": 6}, "0": {"mean": 0.05, "standard_deviation": 0.56, "sites": 6}, "−1": {"mean": 0.12, "standard_deviation": 0.28, "sites": 6}}, "states_in_hse06": [{"charge": "+2", "sites_by_where_its_carriers_lie": {"on or beside the defect": 6}, "sites_where_it_is_the_lowest_of_the_charges_tried_somewhere_in_the_gap": 6, "sites_by_unpaired_electrons": {"0": 4, "2": 2}, "sites_by_element_with_most_spin": {"C": 2}, "sites_with_a_new_bond_between_anions": {"C–O": 6}, "spin_on_the_added_C_where_the_state_has_unpaired_electrons": {"mean": 1.24, "standard_deviation": 0.02, "sites": 2}, "bonds_of_the_added_C": {"Y": {"mean_number": 2.5, "mean_length_angstrom": 2.57}, "O": {"mean_number": 1.3, "mean_length_angstrom": 1.39}}, "formation_energy_in_r2scan_ev": {"mean": 4.03, "standard_deviation": 0.77, "sites": 6}}, {"charge": "+1", "sites_by_where_its_carriers_lie": {"on or beside the defect": 6}, "sites_where_it_is_the_lowest_of_the_charges_tried_somewhere_in_the_gap": 5, "sites_by_unpaired_electrons": {"1": 6}, "sites_by_element_with_most_spin": {"C": 6}, "sites_with_a_new_bond_between_anions": {"C–O": 6}, "spin_on_the_added_C_where_the_state_has_unpaired_electrons": {"mean": 0.66, "standard_deviation": 0.01, "sites": 6}, "bonds_of_the_added_C": {"Y": {"mean_number": 3.7, "mean_length_angstrom": 2.51}, "O": {"mean_number": 1.0, "mean_length_angstrom": 1.4}}, "formation_energy_in_r2scan_ev": {"mean": 6.12, "standard_deviation": 0.53, "sites": 6}}, {"charge": "0", "sites_by_where_its_carriers_lie": {"on or beside the defect": 6}, "sites_where_it_is_the_lowest_of_the_charges_tried_somewhere_in_the_gap": 4, "sites_by_unpaired_electrons": {"0": 5, "2": 1}, "sites_by_element_with_most_spin": {"C": 1}, "sites_with_a_new_bond_between_anions": {"C–O": 5}, "spin_on_the_added_C_where_the_state_has_unpaired_electrons": {"mean": 1.58, "sites": 1}, "bonds_of_the_added_C": {"Y": {"mean_number": 3.8, "mean_length_angstrom": 2.45}, "O": {"mean_number": 0.8, "mean_length_angstrom": 1.54}}, "formation_energy_in_r2scan_ev": {"mean": 8.78, "standard_deviation": 0.26, "sites": 6}}, {"charge": "−1", "sites_by_where_its_carriers_lie": {"on or beside the defect": 6}, "sites_where_it_is_the_lowest_of_the_charges_tried_somewhere_in_the_gap": 4, "sites_by_unpaired_electrons": {"1": 6}, "sites_by_element_with_most_spin": {"C": 6}, "spin_on_the_added_C_where_the_state_has_unpaired_electrons": {"mean": 0.76, "standard_deviation": 0.02, "sites": 6}, "bonds_of_the_added_C": {"Y": {"mean_number": 4.3, "mean_length_angstrom": 2.42}}, "formation_energy_in_r2scan_ev": {"mean": 11.37, "standard_deviation": 0.19, "sites": 6}}, {"charge": "−2", "sites_where_it_is_the_lowest_of_the_charges_tried_somewhere_in_the_gap": 6, "sites_by_unpaired_electrons": {"0": 6}, "bonds_of_the_added_C": {"Y": {"mean_number": 4.5, "mean_length_angstrom": 2.38}}, "formation_energy_in_r2scan_ev": {"mean": 14.27, "standard_deviation": 0.31, "sites": 6}}], "film": {"cells": 6, "atoms_in_a_cell": {"O": 63, "Y": 42}, "atoms_of_all_its_cells_by_number_of_bonds_in_r2scan": {"O": {"3": 35, "4": 296, "5": 45, "6": 2}, "Y": {"5": 39, "6": 160, "7": 53}}, "density_in_r2scan_rvv10_g_per_cm3": 5.09, "static_dielectric_constant_in_r2scan": 17.94, "electronic_dielectric_constant_in_r2scan": 3.91, "gap_in_hse06_ev": 5.2, "gap_in_r2scan_ev": 4.19, "cells_found_to_trap_one_hole_stably_with_nothing_added_in_hse06": "6 of 6", "level_of_that_hole_above_valence_edge_in_hse06_ev": {"mean": 0.88, "standard_deviation": 0.12, "sites": 6}, "cells_found_to_trap_one_electron_stably_with_nothing_added_in_hse06": "6 of 6", "level_of_that_electron_above_valence_edge_in_hse06_ev": {"mean": 4.74, "standard_deviation": 0.13, "sites": 6}}, "run_times": ["a batch of r²SCAN relaxations in our DFT code, 177 runs (105 atoms): 16 to 1,124 s each on 16 vCPUs (AMD EPYC, Intel Xeon).", "a batch of r²SCAN single points in our DFT code, 6 runs (105 atoms): 10 to 14 s each on 16 vCPUs (AMD EPYC).", "a batch of HSE06 relaxations in our DFT code, 44 runs (2 to 105 atoms): 22 to 1,059 s each on 16 vCPUs (AMD EPYC, Intel Xeon).", "a batch of HSE06 single points in our DFT code, 12 runs (105 atoms): 34 to 1,802 s each on 16 vCPUs (AMD EPYC)."]}